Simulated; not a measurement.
{"formula": "MnFeV4O12", "space_group": "C2", "property": "surface energy and band edges", "of": {"face": "(0 1 0)", "terminations": ["2 O, with MnV2 at 1.56 Å beneath it as cut", "2 O, with FeV2 at 1.58 Å beneath it as cut"]}, "method": {"name": "r²SCAN+U (U = 1.7 eV on Mn, 2.5 eV on Fe and 1 eV on V) on a slab, with HSE06 for the band edges that are marked so", "program": "dft", "known_error": "Magnets with a gap are untested, and on ten faces of other crystals ionisation energies were on average 0.8 eV too low in r²SCAN and 0.4 eV off in HSE06, and up to 1.7 and 1.1 too low. No slab in those tests had a U."}, "notes": ["The slab was started in the crystal's magnetic order, and no other was tried at the face.", "The moments are sizes, for each element's outermost atoms, however deep those lie. Each is within a sphere whose radius is about 0.4 of its atom's shortest bond, so a change in that bond at the face changes the value by that alone.", "The cut isn't flat, but goes round some atoms.", "The cut breaks 3.7 Fe–O (2.06 Å) and 3.7 Mn–O (2.08 Å) bonds per nm², for the two new faces together.", "The slab's two sides differ, so its energy and stress are their means, and any pair of numbers is in the order of the terminations.", "The slab is bare and stoichiometric. A learned potential (PET-OMat) chose its cut and starting positions, from which r²SCAN+U relaxed it, with its middle held. A reconstruction may have been missed.", "The remaining notes are on the crystal's structure and ground state.", "In our tests on oxides, the gap in r²SCAN with a U missed measured ones by 0.5 eV on average, and was about as often too wide as too narrow.", "r²SCAN+U can choose the wrong magnetic order, or give one to a crystal that really has none."], "caution": "Some of these results are doubtful; see the notes after them.", "structure": {"cell": {"a": 10.046, "b": 9.096, "c": 5.819, "beta": 110.56}, "sites": [["Mn", "2a", 0, -0.0004, 0], ["Fe", "2b", 0, 0.8239, 0.5], ["V", "4c", 0.2008, 0.5004, 0.4911], ["V", "4c", 0.2025, 0.3221, 0.9941], ["O", "4c", 0.1189, 0.8346, 0.8891], ["O", "4c", 0.1198, 0.9904, 0.399], ["O", "4c", 0.1374, 0.4165, 0.1986], ["O", "4c", 0.1404, 0.4039, 0.6992], ["O", "4c", 0.1437, 0.6714, 0.4689], ["O", "4c", 0.1508, 0.1493, 0.9745]], "relaxed_in": "r²SCAN+U (U = 1.7 eV on Mn, 2.5 eV on Fe and 1 eV on V)", "starting_structure": "a calculated one from the Materials Project", "slab": {"atoms": 90, "thickness_A": 22.7, "surface_cell": {"a": 5.82, "b": 9.68, "gamma": 103.7}}}, "values": {"mean_surface_energy_J_per_m2": 0.53, "ionisation_energy_eV": [6.88, 6.97], "electron_affinity_eV": [5.6, 5.7], "ionisation_energy_hse06_eV": [7.06, 7.16], "electron_affinity_hse06_eV": [5.24, 5.34], "mean_tensile_surface_stress_averaged_over_directions_N_per_m": -0.8, "outer_atoms_move_out_from_slab_middle_A": [{"O": 0.05}, {"O": 0.04}], "moment_within_spheres_of_topmost_atoms_μB": [{"Mn": 4.01, "Fe": 3.43}, {"Mn": 4.12, "Fe": 3.31}], "their_moment_within_spheres_in_the_crystal_μB": [{"Mn": 4.1, "Fe": 3.44}, {"Mn": 4.1, "Fe": 3.44}]}, "ground_state": {"method": "r²SCAN+U", "program": "dft", "energy_above_hull_meV_per_atom": 8, "magnetic_order": "ferromagnetic"}, "notes_on_the_results": {"notes": ["In HSE06 the crystal and the slab may have their open shells in different states, so its band edges are less sure.", "In the slab's middle, the orbitals that have a U started from the crystal's own filling. Near its faces they went on from a thinner slab's, which had started from that too. The free atoms were slightly shaken. Some or all of the outer Fe ions ended in another filling than the crystal's. The outer ions' other fillings weren't searched, and one may lie lower."]}, "run_times": {"this_property": ["The learned potential PET-OMat, first guess at the structure, which DFT may not use (18 atoms): 11 s on 4 vCPUs (AMD EPYC).", "The learned potential PET-OMat, screening and relaxations of candidate slabs, 3 runs (at most 96 atoms): from 61 s (1 face) to 5.8 min (14 faces) on 16 vCPUs (Intel Xeon), summing to 8.0 min.", "r²SCAN+U single point, 10 runs (spin-polarised): from 11 s (18 atoms, 72 k-points) to 8.7 min (90 atoms, 12 k-points, cell with vacuum) on 16 vCPUs, summing to 18 min.", "r²SCAN+U single point (18 atoms, 48 k-points, spin-polarised): 55 s on 4 vCPUs (Intel Xeon).", "r²SCAN+U relaxation in a fixed cell, 8 runs (spin-polarised): from 22 s (18 atoms, 48 k-points, 5 steps) to 8.1 min (90 atoms, 6 k-points, cell with vacuum, 8 steps) on 16 vCPUs, summing to 20 min.", "r²SCAN+U single point with band energies, 2 runs (12 k-points, spin-polarised, cell with vacuum): 2.1 min (54 atoms, bands at 29 k-points) and 5.2 min (90 atoms, bands at 22 k-points) on 16 vCPUs (AMD EPYC).", "r²SCAN+U single point with band energies (18 atoms, 36 k-points, bands at 1 k-point, spin-polarised): 30 s on 4 vCPUs (Intel Xeon).", "HSE06 single point with band energies (18 atoms, 36 k-points, bands at 4 k-points, spin-polarised): 54 s on 16 vCPUs (AMD EPYC).", "HSE06 single point (54 atoms, 6 k-points, spin-polarised, cell with vacuum): 2.4 h on 16 vCPUs (AMD EPYC).", "Together these used 54 vCPU-hours.", "These runs were for 3 cuts of its faces together."]}}